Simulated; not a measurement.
{"formula": "C14H12Ag2N8S2", "space_group": "Aea2", "property": "point defect", "of": {"defect": "O on N's site", "site": ["N", "8b", 0.0504, 0.2548, 0.8632]}, "method": {"name": "r²SCAN+rVV10 supercell at one k-point, searched from several starting structures in PBEsol, corrected for its size, and set against HSE06's band edges", "program": "VASP 6.6.1, with our DFT code for the band edges and the permittivity, and pydefect 0.10.1 for the correction"}, "notes": ["Only the nearest neighbours are listed, so longer bonds may be left out.", "The remaining notes are on the crystal's structure and ground state.", "r²SCAN+rVV10 puts Cu's and Ag's filled d levels too high, so such a compound's gap is typically 0.6 to 1.1 eV too narrow, and can close."], "caution": "Some of these results are doubtful; see the notes after them.", "structure": {"cell": {"a": 12.312, "b": 21.128, "c": 6.595}, "sites": [["Ag", "8b", 0.2194, 0.2375, -0.0183], ["C", "8b", 0.0303, 0.2167, 0.3424], ["C", "8b", 0.0992, 0.4238, 0.6109], ["C", "8b", 0.1241, 0.3623, 0.553], ["C", "8b", 0.1347, 0.496, 0.1491], ["C", "8b", 0.1598, 0.059, 0.7381], ["C", "8b", 0.1953, 0.3853, 0.078], ["C", "8b", 0.2208, 0.4485, 0.1238], ["N", "8b", 0.0396, 0.4782, 0.0889], ["N", "8b", 0.0504, 0.2548, 0.8632], ["N", "8b", 0.1759, 0.4669, 0.6461], ["N", "8b", 0.2277, 0.3428, 0.5415], ["H", "8b", 0.0153, 0.4383, 0.631], ["H", "8b", 0.0614, 0.3282, 0.5173], ["H", "8b", 0.1096, 0.0952, 0.6666], ["H", "8b", 0.1115, 0.3696, 0.0712], ["H", "8b", 0.1421, 0.059, 0.9008], ["H", "8b", 0.2457, 0.0695, 0.7204], ["S", "8b", 0.1403, 0.1741, 0.3028]], "relaxed_in": "r²SCAN+rVV10", "starting_structure": "a measured one from the Crystallography Open Database"}, "values": {"stable_charges": null, "transition_levels": null, "formation_energy_with_fermi_level_at_valence_band_top_eV": null, "formation_energy_with_fermi_level_in_mid_gap_eV": null}, "ground_state": {"method": "r²SCAN+rVV10", "program": "our DFT code", "energy_above_hull_meV_per_atom": 279, "magnetic_order": "none"}, "notes_on_the_results": {"notes": ["Charges from +1 to −1 were calculated, in a supercell of 152 atoms whose images lie 11.1 Å apart. There, at one mean-value k-point, away from Γ, VASP relaxed twelve defect structures with PBEsol, and then, with r²SCAN+rVV10, the best at each charge that the defect held. A relaxation stops, often at its first step in the second functional, once it is predicted to gain under 4 meV more in the first or 8 meV in the second, and that gain is counted. One that runs out of steps may have up to 50 meV left. The size correction (after Kumagai and Oba) uses a static permittivity taken as 4.1 to 5.2 by axis. In our DFT code's perturbation theory with r²SCAN a polar vibration is too near zero in frequency to fix the permittivity, and that vibration is taken as real and very soft. Of two sites it is on the one that is lowest at a charge of +1, by 1.64 eV in PBEsol. Its other charges were started only there, and on another site its levels may differ. Of the four sites that N has, only three were calculated.", "The band edges are HSE06's, by our DFT code, 2.6 eV apart. Aligned by the mean electrostatic potential, HSE06's valence-band top lies 0.50 eV below r²SCAN+rVV10's, and its conduction-band bottom 0.42 eV above r²SCAN+rVV10's, whose gap is 1.63 eV with the supercell's settings. Unless it is said below, a deep level stays put while those edges move, so its depth changes by that edge's shift.", "The defect's levels aren't settled, since at a charge of −1 a run didn't finish or didn't settle.", "The study goes on without counting those runs of the defect, so none of the numbers below is settled. As the Fermi level rises through the gap, the defect's charge goes from +1 to −1. (+1/−1) lies 1.76 eV above the valence-band top and 0.80 eV below the conduction-band bottom. It takes more than one electron at once (negative U), and there the charge 0 lies 0.15 eV higher. A missing state could only deepen the donor level.", "At a charge of +1, it has 1 C at 1.17 Å, where N had 1 C at 1.17 Å, and one Ag atom has moved 0.8 Å away from the defect's site. At a charge of −1, it has 1 C at 1.23 Å, where N had 1 C at 1.17 Å, and lies 0.3 Å off the site, and one C atom has moved 1.0 Å off its site.", "Formation energy, not settled: 0.83 eV with the Fermi level in mid-gap (−0.45 eV at the valence-band top and 0.51 eV at the conduction-band bottom), with chemical potentials, counted from the elements at 0 K, of −2.47 eV for O and −0.09 eV for N, in equilibrium with elemental C, solid C₃H₆N₆, solid (NH₄)₂S₅ from the Materials Project, solid (NH₄)₂S from OQMD and solid NH₄CH₂O₂N from the Materials Project. By these energies the crystal can't form from H₂ and N₂ at 1000 K and 1 bar (−0.71 eV for H and −1.03 eV for N), so, of the growths that its competing phases allow, the one that needs the least of those gases is taken, whether or not it is the best. Where the energy is below zero, the defect would form until it had moved the Fermi level. These energies put the crystal 279 meV per atom above its competing phases of other formulas, so it is taken as level with them, which narrows the chemical potentials' range or fixes them.", "At a charge of −1 the defect can capture a hole from the valence-band top, which frees 1.61 eV. Its luminescence isn't settled, since its levels aren't, so these numbers are only for information. The atoms then move, by 4.4 amu^½ Å in mass-weighted distance, and give 0.28 eV to phonons, so the emission peaks at 1.33 eV. Of that relaxation, 0.10 eV is the correction for the cell's size, mostly for the ions' polarisation beyond it. The motion and its forces are only those within the cell. By the forces that set off that motion, the phonons' mean energy is 80 meV, and so the Huang–Rhys factor is 3.5. That makes the band 0.35 eV wide at half its height in the cold, and 0.37 eV at 300 K. The two states' parabolas cross 1.6 eV up, which is the classical barrier to capture without light. Any error in HSE06's gap passes into these energies. This capture is at the level (0/−1), 1.61 eV above the valence-band top and 0.95 eV below the conduction-band bottom. That isn't among the levels above, since the state at a charge of 0 misses being stable by 0.15 eV where it comes nearest. In that state, with one unpaired electron and 63% of the atoms' spin on three C and two N, it has 1 C at 1.23 Å, where N had 1 C at 1.17 Å, and lies 0.3 Å off the site, and one C atom has moved 1.0 Å off its site.", "At a charge of −1 at least one starting structure didn't settle, or rearranged the whole cell, and is left out. It didn't settle on every site, so a lower one may have been missed.", "The remaining notes are on the crystal's structure and ground state.", "Its volume ends 8% smaller and its cell's c ends 6% shorter than in the measured structure from which it began."], "on_the_method": {"known_error": "Twenty donors' levels were 0.15 eV from measured ones on average, but the seven deeper than 0.1 eV were 0.4 off and the worst 1.4; formation energies were 0.5 eV off for Schottky and Frenkel pairs, nearly all in halides, and a like calculation of neutral oxygen vacancies was 0.8 eV off."}}, "run_times": {"this_property": ["Our DFT code, r²SCAN single point, 2 runs (76 atoms): 12 s (12 k-points) and 24 s (48 k-points) on 16 vCPUs (AMD EPYC).", "Our DFT code, r²SCAN single point with band energies, 3 runs (76 atoms): from 19 s (12 k-points, bands at 9 k-points) to 30 s (12 k-points, bands at 35 k-points) on 16 vCPUs, summing to 78 s.", "Our DFT code, HSE06 single point (76 atoms, 12 k-points): 3.8 min on 32 vCPUs (Intel Xeon).", "Our DFT code, r²SCAN DFPT Γ-point phonons, permittivity and Born charges with their ground state (76 atoms, 24 k-points, further k-points of its own for the field's response): 14 min on 16 vCPUs (Intel Xeon).", "pydefect, finite-size charge corrections, 10 runs: 2 to 4 s each on 4 vCPUs, summing to 24 s.", "Its runs, timed or not, include those on the perfect crystal, and any on an element, but not those behind its hull of competing phases."]}}